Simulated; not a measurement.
{"formula": "CaGaTeO6", "space_group": "P-31c", "property": "magnetocrystalline anisotropy and orbital moments", "method": {"name": "r²SCAN with spin–orbit coupling, by second variation with a local stand-in for r²SCAN's exchange–correlation kernel in the spins' response", "program": "dft", "known_error": "On 20 ferromagnetic metals in our tests, given their measured structures and orders, it had the measured easy direction for 15 and the anisotropy constant within a factor of two for 10, but another order can reverse its sign."}, "notes": ["These values belong to the calculated collinear order, which may well not be the real one, and another order would have others.", "The finest k-mesh has 1,568 points, with 131 empty bands and a smearing of 0.1 eV.", "The remaining notes are on the crystal's structure and ground state.", "Without a U, r²SCAN can turn an insulating oxide or halide with moments into a metal.", "r²SCAN can give a metal moments that are too large, or that the real one lacks, and can choose the wrong order."], "structure": {"cell": {"a": 5.159, "c": 9.937}, "sites": [["Ca", "2b", 0, 0, 0], ["Ga", "2c", "1/3", "2/3", 0.25], ["Te", "2d", "2/3", "1/3", 0.25], ["O", "12i", 0.0088, 0.3713, 0.6431]], "relaxed_in": "r²SCAN", "starting_structure": "a calculated one from the Alexandria database"}, "values": {"anisotropy_constant_MJ_per_m3": null}, "ground_state": {"method": "r²SCAN", "program": "dft", "energy_above_hull_meV_per_atom": 129, "magnetic_order": "ferromagnetic"}, "notes_on_the_results": {"notes": ["None of the figures below is given as a value, since it is an oxide or a halide that comes out as a metal, which is often false and then spoils the anisotropy.", "Spin–orbit coupling is added to the collinear state by second variation. In r²SCAN the spin moments within atomic spheres are O 0.16 μB. The net spin moment gives μ₀M = 0.10 T.", "The easy axis comes out as c. Spins at right angles to it, along [1 −1 0], cost 0.0022 meV per magnetic atom more, so K = 0.0186 MJ/m³, to within about 0.0141 from the k-points and their smearing.", "Orbital moments within atomic spheres are all under 0.002 μB."]}, "run_times": {"this_property": ["r²SCAN single point with force-theorem magnetic anisotropy, 2 runs (18 atoms, 196 k-points, spin-polarised): 42 s and 85 s (1,568-point k-mesh for the non-self-consistent bands) on 16 vCPUs (AMD EPYC).", "pymatgen, Ewald sums of magnetic dipoles: 1 s on 4 vCPUs (AMD EPYC).", "Together these used 34 vCPU-minutes."]}}